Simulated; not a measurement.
{"formula": "Na2In2GeS6", "space_group": "Cc", "property": "the gap in a hybrid that is tuned to an exact condition in this crystal", "method": {"name": "an optimally tuned hybrid, starting from the crystal as relaxed in r²SCAN+rVV10", "program": "Our DFT code; Quantum ESPRESSO 7.5 and the patched development version 8.0dev_s227 for the tuning; Wannier90 4.0.3", "run_in": "an optimally tuned hybrid with spin–orbit coupling", "in_general": "It is a PBE-based variant of Wing et al.'s hybrid (arXiv:2012.03278). Exact exchange has a share 1/ε∞ at long range. At short range it is tuned until removing an electron from a valence Wannier function costs its level's depth. Elements beyond Ni bring spin–orbit coupling. On 16 simple solids' measured cells, ours missed measured gaps by 0.13 eV on average, 0.4 at worst, allowing for omitted zero-point motion. Quantum ESPRESSO gives the energies, Wannier90 the function, pydefect the images' term and our DFT code the bands. Our own scripts find the share and the function's level and spread, and take spin–orbit coupling and off-mesh edges from a simpler hybrid.", "caveats": ["With r²SCAN's permittivity in place of a hybrid's, this version's gaps lay 0.1 eV under the published method's on average in 16 solids, and 0.3 eV under at most."]}, "notes": ["The crystal as relaxed in r²SCAN+rVV10 was calculated, with no atom moved, in a hybrid based on PBE whose share of exact exchange changes smoothly with the distance between electrons, from one value to another, and is half-way at 1.3 Å. That distance, set by a range parameter of 0.2 per bohr, is held fixed. Quantum ESPRESSO and Wannier90 tuned the share, and our DFT code gave the bands."], "values": {"band_gap_by_the_optimally_tuned_hybrid_in_eV": 4.22, "excess_of_the_least_direct_gap_over_the_band_gap_by_the_optimally_tuned_hybrid_in_eV": 0, "tuned_share_of_exact_exchange_at_short_range_in_%": 33.5, "spread_of_the_Wannier_function_that_it's_tuned_on_in_Å²": 1.9}, "structure": {"cell": {"a": 12.164, "b": 7.771, "c": 12.294, "beta": 109.05}, "sites": [["Na", "4a", 0, 0.0754, 0], ["Na", "4a", 0.2203, 0.3023, 0.6684], ["In", "4a", 0.0396, 0.4184, 0.3131], ["In", "4a", 0.3543, 0.0649, 0.0073], ["Ge", "4a", 0.2927, 0.2241, 0.2538], ["S", "4a", 0.02, 0.2758, 0.4832], ["S", "4a", 0.2156, 0.0022, 0.8099], ["S", "4a", 0.2173, 0.2526, 0.0655], ["S", "4a", 0.251, 0.4558, 0.3399], ["S", "4a", 0.4169, 0.1965, 0.626], ["S", "4a", 0.4843, 0.2294, 0.3021]], "relaxed_in": "r²SCAN+rVV10", "starting_structure": "a measured one from the Crystallography Open Database"}, "notes_on_the_results": {"notes": ["At long range the share is 22.7%, the inverse of the electronic permittivity, which by perturbation theory in r²SCAN is 4.40, the mean of the principal values 4.04, 4.42 and 4.76.", "The share at short range was tuned on a Wannier function of the topmost isolated valence bands (17 per formula unit). Of the functions nearest to S, which make up 97% of the levels near the valence top, it had the highest mean level in a first trial. Its centre is at S, and its spread is 1.90 Å².", "In exact theory, taking an electron out of the highest filled level costs just that level's depth. A solid's bands are too spread out to show whether a hybrid obeys this, so it is asked of the function. In a cell of 66 atoms, with 0.40 eV added for the hole's periodic images, taking the electron out cost 0.10 eV more than the depth at a share of 29%, and 0.01 eV more than the depth at a share of 33%. A straight line through those gives the tuned share, 33.5%. An error of a tenth in the images' term would move that by 1.8 points.", "Band gap in the tuned hybrid, with spin–orbit coupling: 4.22 eV, direct, at Γ. Without the coupling the band gap is 4.24 eV. The change that the coupling makes was found on a coarser k-mesh."]}, "run_times": {"this_calculation": ["Our DFT code, r²SCAN DFPT permittivity and Born charges with their ground state (22 atoms, 30 k-points, further k-points of its own for the field's response): 2.6 min on 4 vCPUs (AMD EPYC).", "pydefect, image-charge correction: 2 s on 4 vCPUs (AMD EPYC).", "Our DFT code, PBE-based global hybrid single point with band energies (22 atoms, 24 k-points, bands at 2 k-points): 2.5 min on 32 vCPUs (Intel Xeon).", "Our DFT code, PBE-based global hybrid single point with band energies (22 atoms, 9 k-points, bands at 5 k-points): 5.1 min on 16 vCPUs (AMD EPYC).", "Our DFT code, range-separated hybrid single point (22 atoms, 24 k-points): 2.1 min on 32 vCPUs (Intel Xeon).", "Our DFT code, range-separated hybrid single point (22 atoms, 9 k-points): 52 s on 16 vCPUs (AMD EPYC).", "Our DFT code, r²SCAN+SOC single point with band energies (22 atoms, 15 k-points, with a search for the band edges over many further k-points): 26 s on 16 vCPUs (AMD EPYC).", "Our DFT code, PBE-based global hybrid+SOC single point with band energies (22 atoms, 9 k-points, bands at 1 k-point): 3.5 min on 32 vCPUs (AMD EPYC)."]}}